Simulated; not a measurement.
{"subject": "Diffusion of one Ru adatom on one layer of pseudomorphic Ag on Ru(0001)", "series": ["Adatoms on one layer of pseudomorphic Ag on Ru(0001), in which the adatom changes", "Ru adatoms on Ru(0001), with a pseudomorphic cap beneath them, in which the cap changes"], "substrate": "The cell has Ag₁₆Ru₄₈ and one adatom, in 10.79 × 10.79 Å at 60°, and is 21.9 Å high. It was cut from the hcp crystal (a = 2.697 Å in r²SCAN+rVV10, and r²SCAN+rVV10's c/a of 1.577), with close-packed rows along x, and its lowest 32 atoms are held. The added element's arrangement is a chosen model, begun on the sites that continue the metal's own stacking, and wasn't compared with others, such as mixed, clustered or misfitted ones. The clean slab was relaxed in each semilocal method, also from one random shake, which found nothing lower by over 0.02 eV. No other reconstruction was tried, whatever the real face does.", "method": {"r²SCAN+rVV10": "Plane-wave PAW in the DFT code, with a cutoff of 450 eV (the middle of a smooth one), 3 × 3 k-points centred on Γ, Gaussian smearing of 0.15 eV extrapolated to zero, and a dipole correction. Spin is collinear, with a free moment. Each site and saddle is converged to 0.03 eV/Å on DFT's own forces, and each saddle's DFT curvature along its path is negative or nearly zero, unless a doubt says otherwise. Forces had an SCF tolerance of 1e-6 eV an atom, which is looser than the default. Each energy had the default, and the program's search for lower electronic states.", "PBEsol": "Converged in the same way at its own lattice constant (-0.2%), with a cutoff of 420 eV. Its points began at r²SCAN+rVV10's, and it had no search of its own for other sites or paths.", "RPBE": "Converged in the same way at its own lattice constant (+1.4%), with a cutoff of 420 eV. r²SCAN+rVV10's points didn't give its barriers, so it had a search of its own, from those paths.", "search": "The learned potential PET-MAD-S v1.6.0, corrected to this case's 21 r²SCAN+rVV10 points, proposed the structures. From 6 unlike places it found 2 sites and traced 1 path between sites, and 6 exchanges with one surface atom, of which DFT followed the lowest if it came within about 0.6 eV of the hops. Every energy here is DFT's, but which sites a saddle joins, and the stability of each point in other directions, rest on that corrected potential. An exchange that DFT didn't follow can still end far below the adatom's lowest site.", "left_out": "The energies have no zero-point or thermal part, and no spin–orbit coupling. The cell is neutral, and the surface has no defects but those named."}, "known_errors": ["No measurement on a strained, capped, alloyed or partly covered metal was compared. Against 87 measured barriers on flat faces, mostly of metals, r²SCAN+rVV10's median error is 26% (0.08 eV), more often too high than too low, which misses our mark of 20%. Between cases that share an adatom or a substrate and differ by over 0.1 eV, it has the right order in 169 of 186 pairs, with a mean error of 47% of the mean difference. The measurements have errors too, and those of different laboratories sometimes differ severalfold. On the 67 that all three have, the median errors are 25% in r²SCAN+rVV10, 26% in PBEsol and 19% in RPBE.", "Against 26 measured adsorption energies of metal atoms, nearly all on metals, r²SCAN+rVV10's median error is 26% (0.53 eV; always guessing the measured median gives 15%), and it binds too strongly in 21. That misses our mark of 10%.", "A harder search from other starts, begun on another potential, was made for 24 random cases of this sort. It changed none of 31 barriers by over 0.03 eV, and 2 more had a value in only one of the searches. Rearranged structures are only met by chance, and it met one over 0.1 eV below the usual search's lowest in 1 of those cases. In one its lowest site was 1.6 eV (20%) higher.", "In 15 random cases on flat metals, two more layers with a finer k-mesh and more vacuum changed barriers by a mean of 0.01 eV (2% of their mean size) and at most 0.03 eV, and adsorption energies by a mean of 0.04 eV (1% or less of their mean size) and at most 0.14 eV. In 1 case the larger cell gave no barrier. In one more the two cells' lowest sites were unlike structures, 2.8 eV apart.", "In 11 random cases on flat metals, a wider cell changed barriers by a mean of 0.01 eV (3% of their mean size) and at most 0.07 eV, and adsorption energies by a mean of 0.04 eV (1% of their mean size) and at most 0.11 eV. In one more the two cells' lowest sites were unlike structures, 1.1 eV apart."], "meanings": "An adsorption energy is from the clean slab and the free atom, and is negative where the atom binds. A barrier for hopping is the highest saddle on the lowest route that was found from the adatom's lowest site to a copy of it, less that site's energy. A structure counts as rearranged, and not as a site, if an atom of the slab has left its place, or if the adatom lies over 2 Å below where it would touch the slab from above (by covalent radii). In an exchange the adatom takes a surface atom's place, and that atom becomes the adatom. Its barrier also counts from the lowest site.", "energies_eV": {"barrier for hopping, in the easiest direction": {"r²SCAN+rVV10": 0.025, "PBEsol": 0.04, "RPBE": 0.068}, "barrier for exchange with a surface atom": {"RPBE": 0.38}, "adsorption energy": {"r²SCAN+rVV10": -2.762, "PBEsol": -3.128, "RPBE": -2.159}}, "agreement_between_methods": ["The barrier for hopping spans 0.043 eV among these 3 methods, or 97% of their mean size.", "The adsorption energy spans 0.969 eV among these 3 methods, or 36% of their mean size.", "They agree on the sign of each energy that more than one of them gives."], "rates_per_second": {"about": "At 25, 100, 250 and 400 °C, for crossing one copy of that saddle from the site that its barrier counts from, by transition-state theory with no tunnelling or recrossing. Every method takes r²SCAN+rVV10's prefactors, which treat the adatom alone, on a held slab, as a quantum harmonic oscillator. The prefactors haven't been checked against measurements, and an error of 0.1 eV in a barrier changes a rate 49-fold at 25 °C and 5.6-fold at 400 °C.", "hopping, in the easiest direction": {"prefactor": "1.5e12, 1.5e12, 1.5e12, 1.5e12 (from vibrations of 1.9, 1.9 and 4.3 THz at the site, and 2.3 and 4.4 THz across the saddle)", "note": "The barrier is under 3 kT from 25 °C in r²SCAN+rVV10, PBEsol and RPBE. The motion is then no longer by separate hops, and the rate is only a scale.", "r²SCAN+rVV10": "5.8e11, 7.0e11, 8.8e11, 9.9e11", "PBEsol": "3.2e11, 4.4e11, 6.3e11, 7.6e11", "RPBE": "1.1e11, 1.8e11, 3.4e11, 4.7e11", "fastest_over_slowest": "5.3, 3.8, 2.6, 2.1"}, "exchange with a surface atom": {"prefactor": "1.5e12, 1.5e12, 1.5e12, 1.5e12 (assumed to be that for hopping in the easiest direction, so these rates may be tenfold off or more)", "RPBE": "5.8e5, 1.1e7, 3.3e8, 2.2e9"}}, "routes_in_r²SCAN+rVV10": {"barrier for hopping, in the easiest direction": "Routes of this height span the whole plane. On the corrected potential one of them has 2 moves, of 1.6 and 1.6 Å, and advances by (1.4, -2.3) Å."}, "sites_and_saddles_in_r²SCAN+rVV10": {"lowest site": {"place": "an fcc hollow (above no atom of the second layer)", "nearest_neighbours_A": "2 Ag at 2.68, 1 Ag at 2.69", "height_over_the_clean_slab's_outermost_atom_A": 2.13, "most_displaced_atom_of_the_slab": "Ag, by 0.06 Å", "adatom's_Bader_charge_e": 0.19, "adatom's_Hirshfeld_moment_muB": 2.86, "cell's_moment_muB": 2.67, "change_in_the_work_function_eV": -0.43, "atoms_around_the_adatom_A": "Ru 0.00 0.00 0.00; Ag -1.37 0.79 -2.17; Ag 0.00 -1.58 -2.17; Ag 1.37 0.79 -2.17; Ag -2.69 -1.55 -2.07; Ag 0.00 3.11 -2.07; Ag 2.69 -1.55 -2.07"}, "saddle of the hop": {"energy_over_the_lowest_site_eV": 0.025, "place": "0.4 Å from an hcp hollow (above an atom of the second layer)", "nearest_neighbours_A": "2 Ag at 2.65, 1 Ag at 2.80", "height_over_the_clean_slab's_outermost_atom_A": 2.13, "most_displaced_atom_of_the_slab": "Ag, by 0.14 Å", "adatom's_Bader_charge_e": 0.19, "adatom's_Hirshfeld_moment_muB": 2.87, "cell's_moment_muB": 2.76, "change_in_the_work_function_eV": -0.43, "adatom's_rough_share_of_the_motion_along_the_path": 0.82, "atoms_around_the_adatom_A": "Ru 0.00 0.00 0.00; Ag 1.06 -0.99 -2.22; Ag -0.33 1.41 -2.22; Ag -1.66 -0.96 -2.05; Ag 2.36 1.36 -1.99; Ag -0.32 -3.30 -2.10; Ag -3.02 1.38 -2.10"}, "other site 1": {"energy_over_the_lowest_site_eV": 0.019, "place": "an hcp hollow (above an atom of the second layer)", "nearest_neighbours_A": "3 Ag at 2.69", "height_over_the_clean_slab's_outermost_atom_A": 2.14, "most_displaced_atom_of_the_slab": "Ag, by 0.06 Å", "adatom's_Bader_charge_e": 0.2, "adatom's_Hirshfeld_moment_muB": 2.89, "cell's_moment_muB": 2.77, "change_in_the_work_function_eV": -0.44, "atoms_around_the_adatom_A": "Ru 0.00 0.00 0.00; Ag 1.37 -0.79 -2.18; Ag 0.00 1.58 -2.18; Ag -1.37 -0.79 -2.18; Ag 2.69 1.56 -2.08; Ag 0.00 -3.11 -2.08; Ag -2.69 1.56 -2.08"}}, "in_the_other_searches": {"RPBE": {"lowest site": {"nearest_neighbours_A": "1 Ag at 2.64, 2 Ag at 2.79, 2 Ag at 3.05", "size_of_the_adatom's_moment_muB": 2.51}, "saddle of the easiest hop": {"nearest_neighbours_A": "1 Ag at 2.66, 1 Ag at 2.74, 1 Ag at 2.84, 1 Ag at 2.94", "size_of_the_adatom's_moment_muB": 2.59}}}, "clean_surface": {"work_function_eV": {"r²SCAN+rVV10": 4.68, "PBEsol": 4.74, "RPBE": 4.4}, "top_layer's_d_band_centre_from_the_Fermi_level_eV": {"r²SCAN+rVV10": {"Ag": -4.62}}}, "free_atom": {"moment_muB": {"r²SCAN+rVV10": 4.0, "PBEsol": 4.0, "RPBE": 4.0}}, "run_times": ["r²SCAN+rVV10 relaxation of a bulk metal in the DFT code (2 atoms): 12 s on 8 vCPUs (AMD EPYC).", "r²SCAN+rVV10 relaxation of a clean slab (64 atoms): 322 s on 16 vCPUs (AMD EPYC).", "search for sites and paths on the learned potential PET-MAD-S v1.6.0 (65 atoms): 298 s on 8 vCPUs (AMD EPYC).", "r²SCAN+rVV10 single points that steer the search in the DFT code, 8 runs (65 atoms): 74 to 203 s each on 16 vCPUs (AMD EPYC).", "search for sites and paths on the learned potential PET-MAD-S v1.6.0, corrected to the DFT points so far, 7 runs (65 atoms): 57 to 342 s each on 8 vCPUs (AMD EPYC, Intel Xeon).", "r²SCAN+rVV10 points that settle a minimum, and its search for lower states, in the DFT code, 3 runs (65 atoms): 234 to 310 s each on 16 vCPUs (AMD EPYC).", "r²SCAN+rVV10 points that settle a saddle, and its search for lower states, in the DFT code (65 atoms): 466 s on 16 vCPUs (AMD EPYC).", "r²SCAN+rVV10 single point of a clean slab, with the search for lower states, in the DFT code (64 atoms): 429 s on 16 vCPUs (AMD EPYC).", "r²SCAN+rVV10 states of a free atom in the DFT code (1 atoms): 40 s on 8 vCPUs (AMD EPYC).", "r²SCAN+rVV10 single points for the adatom's vibrations in the DFT code, 2 runs (65 atoms): 520 to 548 s each on 16 vCPUs (AMD EPYC).", "PBEsol relaxation of a bulk metal in the DFT code (2 atoms): 8 s on 8 vCPUs (AMD EPYC).", "PBEsol relaxation of a clean slab, 2 runs (64 atoms): 26 to 173 s each on 16 vCPUs (AMD EPYC).", "PBEsol single point of a clean slab, with the search for lower states, in the DFT code (64 atoms): 173 s on 16 vCPUs (AMD EPYC).", "PBEsol states of a free atom in the DFT code (1 atoms): 14 s on 8 vCPUs (AMD EPYC).", "PBEsol points that settle a minimum, and its search for lower states, in the DFT code, 2 runs (65 atoms): 185 to 195 s each on 16 vCPUs (AMD EPYC).", "PBEsol points that settle a saddle, and its search for lower states, in the DFT code (65 atoms): 282 s on 16 vCPUs (AMD EPYC).", "RPBE relaxation of a bulk metal in the DFT code (2 atoms): 8 s on 8 vCPUs (AMD EPYC).", "RPBE relaxation of a clean slab, 2 runs (64 atoms): 19 to 174 s each on 16 vCPUs (AMD EPYC).", "RPBE single point of a clean slab, with the search for lower states, in the DFT code (64 atoms): 226 s on 16 vCPUs (AMD EPYC).", "RPBE states of a free atom in the DFT code (1 atoms): 16 s on 8 vCPUs (AMD EPYC).", "RPBE points that settle a minimum, and its search for lower states, in the DFT code, 6 runs (65 atoms): 148 to 468 s each on 16 vCPUs (AMD EPYC).", "RPBE points that settle a saddle, and its search for lower states, in the DFT code, 10 runs (65 atoms): 149 to 638 s each on 16 vCPUs (AMD EPYC).", "search for sites and paths on the learned potential PET-OMat-S v1.0.0, corrected to the DFT points so far, 12 runs (65 atoms): 262 to 565 s each on 8 vCPUs (AMD EPYC, Intel Xeon).", "RPBE single points that steer the search in the DFT code, 10 runs (65 atoms): 48 to 137 s each on 16 vCPUs (AMD EPYC).", "RPBE points that settle a saddle, and its search for lower states, in the DFT code (65 atoms): 31 s on one H100.", "r²SCAN+rVV10 points that settle a minimum, and its search for lower states, in the DFT code (65 atoms): 55 s on one H100.", "PBEsol points that settle a minimum, and its search for lower states, in the DFT code (65 atoms): 60 s on one H100."]}